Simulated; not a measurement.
{"formula": "GaN", "space_group": "F-43m", "property": "the optical frequencies, with the atoms that move in each", "method": {"name": "lattice dynamics at Γ, starting from the crystal as relaxed in BEEF-vdW", "program": "VASP 6.6.1", "run_in": "BEEF-vdW", "as_run": ["VASP calculated the vibrations at Γ from displacements in BEEF-vdW, for the relaxed crystal."], "in_general": "The harmonic frequencies at the zone centre of the primitive cell are calculated in the ground state's own method and magnetic order, for a metal or an insulator. They leave out the longitudinal shift, anharmonicity and the rest of the zone, so they can't show that a crystal is stable. Against 15 or more crystals' measurements, r²SCAN's and HSE06's highest frequency was typically 2 or 3% off, more if soft. Our DFT code gives the force constants, or VASP the forces on displaced atoms, from which our own scripts take them. The scripts impose the crystal's symmetry and the acoustic sum rule, and find the modes."}, "notes": ["VASP calculated the vibrations at Γ from displacements in BEEF-vdW, for the relaxed crystal."], "values": {"lowest_optical_vibration_at_Γ_in_cm⁻¹": 512, "highest_vibration_at_Γ_without_the_longitudinal_shift_in_cm⁻¹": 512}, "structure": {"cell": {"a": 4.565}, "sites": [["Ga", "4a", 0, 0, 0], ["N", "4c", 0.25, 0.25, 0.25]], "relaxed_in": "BEEF-vdW", "starting_structure": "a calculated one from the Open Quantum Materials Database"}, "notes_on_the_results": {"notes": ["Optical vibrations at Γ in cm⁻¹: 512 (×3). Its kinetic energy is 83% N and 17% Ga. In a polar crystal these are the transverse frequencies.", "Each element's frequency in cm⁻¹, if one of its atoms moved in every primitive cell, all in step, with the other atoms held, as a root mean square over sites and directions: Ga 210 and N 467. That leaves out the forces between an atom and its own copies, the nearest 3.2 Å away, so an atom that moved alone could be far faster. The root mean square of all the frequencies at Γ, with the three acoustic ones as zero, is 362 cm⁻¹."]}, "run_times": {"this_calculation": ["VASP, BEEF-vdW forces in one displaced cell for Γ phonons, 2 runs (2 atoms, 9×9×9 k-mesh): 23 to 24 s each on 16 vCPUs."]}}